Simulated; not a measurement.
{"formula": "BaSi2O2N2", "space_group": "Cmc2_1", "property": "spontaneous polarisation and its reversal", "method": {"name": "r²SCAN, by the Berry phase along a path from a relaxed non-polar structure, at 0 K", "program": "The DFT code, with our own scripts for that structure, the path, the branch and the barrier", "known_error": "In our tests on 22 ferroelectric phases, the polarisation at 0 K was typically 28% from the one measured at finite temperature and usually too high, by half or more in all five with barriers under 5 meV per atom. At worst it was 6.6 times the measured one in SrBi₂Ta₂O₉ and 3.5 times in Sn₂P₂S₆, or 1.9 and 2.3 times other published values, which we took up only after seeing those misses. No measurement tests the barrier or the field."}, "notes": ["The polarisation by this route is the change from the reference, a non-polar structure halfway to the reversed crystal, on the one branch that the Berry phase follows over 7 points of a path from there to the crystal, which are interpolated and not relaxed. It is the charge that this route carries, and one that moves other atoms, or turns whole molecules, can give another size or the opposite sign.", "The reference was relaxed with its symmetry held, and is given with its own axes, origin and order of sites.", "The reference is the top of the path. Another route could be easier.", "The ideal field comes from the path's steepest slope of the energy against the polarisation, with the whole crystal turning over at once. Real crystals switch at far lower fields, by moving the walls between domains, if they don't break down first.", "References were sought only in the crystal's primitive cell. An antipolar order that needs a larger cell wasn't tried, and could lie far lower, even below the crystal.", "The remaining notes are on the crystal's structure and ground state.", "The gap in r²SCAN is typically 20 to 30% too narrow, by our tests."], "caution": "Some of these results are doubtful; see the notes after them.", "structure": {"cell": {"a": 14.407, "b": 5.333, "c": 4.834}, "sites": [["Ba", "4a", 0, 0.2442, 0], ["Si", "8b", 0.1999, 0.3386, 0.4469], ["O", "8b", 0.0932, 0.2618, 0.5014], ["N", "8b", 0.2207, 0.3676, 0.0927]], "relaxed_in": "r²SCAN", "starting_structure": "a calculated one from the Alexandria database"}, "values": {"spontaneous_polarisation_μC_per_cm2": null, "switching_barrier_upper_bound_meV_per_atom": 273, "polar_well_depth_upper_bound_meV_per_atom": 273, "ideal_switching_field_upper_bound_MV_per_cm": 217, "polarisation_by_this_route_μC_per_cm2": 43.7, "its_components_along_the_axes_μC_per_cm2": {"c": 43.7}, "quanta_between_branches_μC_per_cm2": {"c": 41.7}, "shifts_along_the_polarisation_Å": {"Ba": -0.01, "Si": -0.26, "O": 0.0, "N": -0.77}, "reference_band_gap_eV": 2.52, "reference_energy_above_the_crystal_meV_per_atom": 273, "reference_structure": {"space_group": "Cmce", "cell": {"a": 14.562, "b": 5, "c": 4.911}, "sites": [["Ba", "4a", 0, 0, 0], ["Si", "8d", 0.2954, 0, 0], ["O", "8d", 0.4069, 0, 0], ["N", "8e", 0.25, 0.2171, 0.25]]}}, "ground_state": {"method": "r²SCAN", "program": "dft", "energy_above_hull_meV_per_atom": 0, "magnetic_order": "none"}, "notes_on_the_results": {"notes": ["The polarisation is given as this route's and not as the crystal's, since the route carries so little charge for its barrier that a field is unlikely to drive it.", "The shifts of the crystal's sites run from the reference to the crystal, and are measured from the mean of the O atoms. The largest shift in any direction is 1.02 Å, of N.", "The path has a gap at every point that was calculated.", "Another reference, in space group Cmcm, lies 309 meV per atom above the crystal. Its unrelaxed path's barrier is 309 meV per atom. By that route the polarisation would be 81.4 μC/cm² along −c, since other atoms end in other places, and so more or less charge is carried across the crystal.", "Another reference, in space group I4/mmm, lies 751 meV per atom above the crystal. Its unrelaxed path's barrier is 751 meV per atom. By that route the polarisation would be 81.4 μC/cm² along −c, since other atoms end in other places, and so more or less charge is carried across the crystal.", "Another reference, in space group Cmmm, lies 881 meV per atom above the crystal. Its unrelaxed path's barrier is 881 meV per atom. By that route the polarisation would be 81.4 μC/cm² along −c, since other atoms end in other places, and so more or less charge is carried across the crystal."]}, "run_times": {"this_property": ["r²SCAN relaxation, 7 runs (14 atoms): from 9 s (48 k-points, 2 steps) to 27 s (75 k-points, 8 steps) on 4 vCPUs, summing to 2.0 min.", "r²SCAN relaxation (14 atoms, 120 k-points, 2 steps): 7 s on 16 vCPUs (AMD EPYC).", "r²SCAN single point, 5 runs: from 10 s (7 atoms, 576 k-points) to 21 s (14 atoms, 216 k-points) on 4 vCPUs, summing to 85 s.", "r²SCAN single point with band energies, 8 runs: from 7 s (7 atoms, 128 k-points, bands at 15 k-points) to 13 s (14 atoms, 75 k-points, bands at 64 k-points) on 4 vCPUs, summing to 80 s.", "r²SCAN single point with band energies (14 atoms, 144 k-points, bands at 126 k-points): 7 s on 16 vCPUs (AMD EPYC).", "r²SCAN single point with Berry-phase polarisation, 15 runs (14 atoms): from 13 s (5×5×5 k-mesh) to 27 s (392 k-points) on 4 vCPUs, summing to 4.0 min.", "r²SCAN single point with Berry-phase polarisation, 13 runs (14 atoms): from 9 s (392 k-points) to 17 s (8×8×8 k-mesh) on 16 vCPUs (AMD EPYC), summing to 2.9 min.", "Together these used 85 vCPU-minutes."]}}